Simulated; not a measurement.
{"formula": "Cs6O2BrCl", "space_group": "R3", "property": "effective masses", "method": {"name": "r²SCAN+rVV10 without spin–orbit coupling or phonons, as the bare bands' conductivity masses, averaged over each edge's carriers at 300 K", "program": "The DFT code and BoltzTraP2 26.3.1"}, "notes": ["A carrier's mass is the harmonic mean over directions.", "The distance to the next band is the least at one k-point, among the states within 0.1 eV of the edge."], "caution": "Some of these results are doubtful; see the notes after them.", "values": {"electron_mass_mₑ": 0.39, "electron_masses_by_direction_mₑ": {"in the ab plane": 0.4, "along c": 0.38}, "electron_density_of_states_mass_mₑ": 0.39, "effective_density_of_conduction_states_at_300_K_per_cm3": 6e+18, "conduction_bottom_at": "Γ", "distance_to_the_next_conduction_band_eV": 0.77, "hole_mass_mₑ": 2.3, "hole_masses_by_direction_mₑ": {"in the ab plane": 2.2, "along c": 2.4}, "hole_density_of_states_mass_mₑ": 5.1, "effective_density_of_valence_states_at_300_K_per_cm3": 2.9e+20, "valence_top_at": "Γ", "distance_to_the_next_valence_band_eV": 0.0}, "structure": {"cell": {"a": 8.116, "c": 18.882}, "sites": [["Cs", "9b", 0.0046, 0.4283, 0], ["Cs", "9b", 0.0071, 0.5631, 0.501], ["O", "3a", 0, 0, 0.2404], ["O", "3a", 0, 0, 0.7389], ["Br", "3a", 0, 0, 0.4978], ["Cl", "3a", 0, 0, 0.9925]], "relaxed_in": "r²SCAN+rVV10", "starting_structure": "a calculated one from the Alexandria database"}, "ground_state": {"method": "r²SCAN+rVV10", "program": "dft", "energy_above_hull_meV_per_atom": 73, "magnetic_order": "none"}, "notes_on_the_results": {"notes": ["Two bands meet at the valence top, to within 5 meV.", "The gap of these bands, 1.01 eV, is well under HSE06's with spin–orbit coupling, 1.85, so their edges may be other states than the real ones, or have other shapes.", "The remaining notes are on the crystal's structure and ground state.", "At its size, the gap in r²SCAN+rVV10 is typically 20 to 40% too narrow, by our tests, and can be under half the real one."], "on_the_method": {"known_error": "These bands' gap is far from HSE06's, which our tests don't cover, and a light band's mass can then be off by a factor of two or more."}}, "run_times": {"this_property": ["r²SCAN+rVV10 single point with band energies, 3 runs (10 atoms, 3×3×3 k-mesh): from 11 s (bands at 1 k-point) to 25 s (bands at 31 k-points) on 4 vCPUs (Intel Xeon), summing to 59 s.", "r²SCAN+rVV10 single point with band energies, 4 runs (10 atoms, 3×3×3 k-mesh): from 20 s (bands at 274 k-points) to 43 s (bands at 320 k-points) on 16 vCPUs (Intel Xeon), summing to 2.0 min.", "BoltzTraP2, band interpolation and Boltzmann transport (10 atoms, 4 bands, 527 irreducible k-points): 15 s on 4 vCPUs (Intel Xeon).", "Together these used 36 vCPU-minutes."]}}